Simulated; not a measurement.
{"formula": "SbAs", "space_group": "P2_13", "property": "effective masses", "method": {"name": "r²SCAN+rVV10 without spin–orbit coupling or phonons, as the bare bands' conductivity masses, averaged over each edge's carriers at 300 K", "program": "The DFT code and BoltzTraP2 26.3.1", "known_error": "In our tests against HSE06 with spin–orbit coupling, r²SCAN's mean masses were 8% off for the electrons of 12 semiconductors and 13% off for the holes of nine, which were mostly too light."}, "notes": ["The distance to the next band is the least at one k-point, among the states within 0.1 eV of the edge.", "Spin–orbit coupling on its heavy atoms can change the masses markedly.", "Coordinates of k are in the reciprocal axes of the conventional cell.", "The remaining notes are on the crystal's structure and ground state.", "Without spin–orbit coupling, a narrow gap in r²SCAN+rVV10 of a compound of Sb, Te, Hg or Tl can be too wide as well as too narrow."], "caution": "The crystal's structure or ground state is in some doubt; see the notes after the results.", "structure": {"cell": {"a": 6.083}, "sites": [["Sb", "4a", 0.2769, 0.2769, 0.2769], ["As", "4a", 0.787, 0.787, 0.787]], "relaxed_in": "r²SCAN+rVV10", "starting_structure": "a calculated one from the Alexandria database"}, "values": {"electron_mass_mₑ": 0.22, "electron_density_of_states_mass_mₑ": 2.5, "effective_density_of_conduction_states_at_300_K_per_cm3": 1e+20, "conduction_bottom_at": "near k = (0.41, 0, 0.2)", "distance_to_the_next_conduction_band_eV": 0.4, "hole_mass_mₑ": 0.26, "hole_density_of_states_mass_mₑ": 1.5, "effective_density_of_valence_states_at_300_K_per_cm3": 4.7e+19, "valence_top_at": "near k = (0.39, 0, 0)", "distance_to_the_next_valence_band_eV": 0.77}, "ground_state": {"method": "r²SCAN+rVV10", "program": "dft", "energy_above_hull_meV_per_atom": 50, "magnetic_order": "none"}, "notes_on_the_results": {"notes": ["The remaining notes are on the crystal's structure and ground state.", "The crystal lies 50 meV per atom above another structure of this formula, one from the Materials Project in space group R3m."]}, "run_times": {"this_property": ["r²SCAN+rVV10 single point with band energies, 2 runs (8 atoms, 5×5×5 k-mesh): 9 s (bands at 2 k-points) and 15 s (bands at 22 k-points) on 4 vCPUs (Intel Xeon).", "r²SCAN+rVV10 single point with band energies, 5 runs (8 atoms, 5×5×5 k-mesh): from 12 s (bands at 260 k-points) to 23 s (bands at 254 k-points) on 16 vCPUs (Intel Xeon), summing to 87 s.", "BoltzTraP2, band interpolation and Boltzmann transport (8 atoms, 6 bands, 630 irreducible k-points): 12 s on 4 vCPUs (AMD EPYC).", "Together these used 26 vCPU-minutes."]}}